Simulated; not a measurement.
{"fragment": "CHCHCHCHC", "formula": "C5H4", "face": "Ir(211)", "about": "Part of a network of reactions for the thermal atomic layer deposition of Ir on itself. The slab was cut from the crystal at rev-vdW-DF2's lattice (a = 3.859 Å), and is 8.5 Å thick, with its lowest 50% of atoms held. It has (111) terraces three atoms wide, between (100) steps. In rev-vdW-DF2's tests of this slab with Cl, CO and an adatom, a finer k-mesh than the energies' moved an energy of adsorption by up to 0.008 eV (0.4%), a wider cell (where the site was the same) by 0.009 eV (0.5%), and more held layers by 0.02 eV (1.2%), where the percentages are of those energies' mean size.", "method": "Plane-wave PAW DFT. rev-vdW-DF2 made the structures and vibrations, from starts that learned potentials proposed, and r²SCAN+rVV10, optB88-vdW and RPBE are single points on those structures. optB88-vdW is close kin to rev-vdW-DF2, so their agreement shows little, and RPBE has no dispersion, so it binds large fragments too weakly. A star marks what is adsorbed. Each fragment is alone in its cell on a clean face, where a film that grows is crowded and rough. Energies are electronic, with no zero-point energy unless they say so. The slab is Ir72, with its lowest 36 atoms held, in a cell of 1.09 nm² by 25 Å, with a dipole correction. Its k-mesh is 2×2 shifted for structures and 3×3 shifted for energies, which are extrapolated from a Gaussian smearing of 0.2 eV. Each energy had a search for lower electronic states. rev-vdW-DF2's also tested for a magnet, and the other methods have spin only where it found one. Free molecules and solids were relaxed in rev-vdW-DF2 too, in cells and meshes of their own, and each method has one cutoff for them and the slab. Atoms count as bonded within 1.22 times the sum of their covalent radii plus 0.1 Å, and hollows of different stacking aren't told apart. Wavenumbers are with the slab held still, so by the reduced mass the stretch of a bond to one of its atoms is too low, by up to about half where that atom is much the lighter.", "search": "The learned potential PET-MAD relaxed 112 starts, which were made by docking it at random sites. It then tried 96 changes to the lowest. Another learned potential relaxed 144 more starts. DFT relaxed 5 of the proposed structures.", "known_errors": ["Against 9 binding energies of H, O and small molecules on Ru, Rh and Ir, derived from measurements, the mean absolute error was 0.33 eV (29% of the mean size) in rev-vdW-DF2, 0.49 (43%) in r²SCAN+rVV10, 0.33 (29%) in optB88-vdW and 0.29 (25%) in RPBE. In rev-vdW-DF2, all of them were too strong. RPBE's error is mostly that of NH₃ and two alkanes, which it binds too weakly or not at all. In rev-vdW-DF2, 7 differences between them of over 0.2 eV (0.61 on average) were 25% off, and 100% had the right sign. So rev-vdW-DF2 missed our pass mark (0.2 eV and 25%, with differences under 50% off and 85% right in sign). Trends between faces are barely tested. No measured case had a halogen, a precursor or a large ligand, or was on Mo or a compound.", "A random 75 early fragments were searched again, about three times as hard and from another seed. In rev-vdW-DF2 that found a state over 0.1 eV lower (3% of a mean formation energy) in 6 of them, by at most 0.8 eV. The larger ones among them had had about 50 to 65 starts on PET-MAD, where later ones have 112."], "first_starts_that_became_something_else_on_PET-MAD": {"cyclo[CCHCHCHCH]*": 2, "cyclo[CH(CHC)CHCH]*": 1, "cyclo[CH(C)CHCHCH]*": 1, "CHCCHCHC* + H*": 1, "others": 2}, "formation_energy_eV": {"reaction": "5 CH4(g) → CHCHCHCHC* + 8 H2(g)", "rev-vdW-DF2": 3.78, "r²SCAN+rVV10": 4.17, "optB88-vdW": 3.96, "RPBE": 5.62, "range": "1.84 eV, 42% of their mean size (0.39 eV without RPBE)", "signs": "agree"}, "in_rev-vdW-DF2": {"bonded": "C to 3 Ir; C to 1 Ir (×3); C to 2 Ir", "bonds_to_the_slab_Å": {"C1–Ir(s)": [1.99, 1.99, 2.16], "C2–Ir(s)": [2.19], "C4–Ir(s)": [2.32], "C6–Ir(s)": [2.24], "C8–Ir(s)": [2.06, 2.07]}, "own_bonds_Å": {"C1–C2": 1.44, "C2–H3": 1.09, "C2–C4": 1.47, "C4–H5": 1.09, "C4–C6": 1.43, "C6–H7": 1.1, "C6–C8": 1.47, "C8–H9": 1.1}, "bader_charge_e": -0.54, "bader_charges_e": {"C1": -0.38, "C2": -0.06, "H3": 0.08, "C4": -0.06, "H5": 0.07, "C6": -0.06, "H7": 0.06, "C8": -0.25, "H9": 0.07}, "work_function_eV": {"clean": 5.53, "with_it": 4.95}, "d_band_centre_of_the_bonded_atoms_when_clean_eV": -2.05, "largest_move_of_a_slab_atom_Å": 0.25, "wavenumbers_cm-1": "176 218 308 320 410 459 504 516 583 590 693 790 809 820 892 935 983 1072 1141 1164 1304 1336 1383 2960 3019 3042 3056", "poses_and_their_eV_above_it_on_the_structures_mesh": [["C to 3 Ir; C to 1 Ir (×3); C to 2 Ir", 0.0], ["C to 3 Ir; C to 1 Ir (×3); C to 2 Ir", 0.16], ["C to 3 Ir; C to 2 Ir", 0.35], ["C to 2 Ir (×2); H to 1 Ir", 0.43], ["C to 3 Ir; C to 1 Ir (×2)", 0.54]], "structure_Å": "C1 0.00 0.00 1.02; C2 -1.08 -0.86 1.43; H3 -0.88 -1.81 1.93; C4 -2.44 -0.32 1.50; H5 -3.23 -1.04 1.74; C6 -2.77 1.06 1.67; H7 -3.75 1.28 2.11; C8 -1.79 2.16 1.59; H9 -1.50 2.71 2.51; Ir(s) -0.74 -1.04 -0.73; Ir(s) -0.38 1.74 0.13; Ir(s) 1.75 -0.19 0.09; Ir(s) -2.89 0.69 -0.53; Ir(s) -2.51 3.35 0.07"}, "run_times": ["a search for a fragment's poses with the learned potential PET-MAD (81 atoms): 663 s on 16 vCPUs (AMD EPYC).", "relaxations with a learned potential, and not DFT (81 atoms): 27 s on one shared H100.", "rev-vdW-DF2 relaxation of a slab, 6 runs (72 to 81 atoms): 37 to 385 s each on 16 vCPUs (AMD EPYC, Intel Xeon).", "rev-vdW-DF2 single point on a slab, with a search for lower electronic states, 3 runs (72 to 81 atoms): 23 to 523 s each on 16 vCPUs (AMD EPYC).", "r²SCAN+rVV10 single point on a slab, with a search for lower electronic states, 2 runs (72 to 81 atoms): 120 to 356 s each on 16 vCPUs (AMD EPYC, Intel Xeon).", "optB88-vdW single point on a slab, with a search for lower electronic states, 2 runs (72 to 81 atoms): 48 to 66 s each on 16 vCPUs (AMD EPYC).", "RPBE single point on a slab, with a search for lower electronic states, 2 runs (72 to 81 atoms): 37 to 66 s each on 16 vCPUs (AMD EPYC, Intel Xeon).", "rev-vdW-DF2 force constants of an adsorbate by finite differences in the DFT code, 2 runs (81 atoms): 754 to 974 s each on 16 vCPUs (AMD EPYC, Intel Xeon)."]}